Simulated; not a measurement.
{"formula": "CaRu4As12", "space_group": "Im-3", "property": "electron–phonon coupling and superconductivity", "method": {"name": "An attempt at harmonic phonons and their coupling to the electrons by linear response in r²SCAN, without spin–orbit coupling, and then at the isotropic Eliashberg equations, with an assumed μ* of 0.13, the conventional value (arXiv:cond-mat/9604124), which we take at the phonons' root mean square energy", "program": "dft"}, "notes": ["The DFT code relaxed the crystal again in r²SCAN, where its volume is the same. Linear response gave its harmonic phonons and their coupling to the electrons, on a mesh that stands for a supercell 15 Å wide. The electrons' smearing of 0.4 eV, with which the phonons were calculated, can hide a weak charge-density wave. For the sums over the Fermi surface, the phonons and their coupling were interpolated onto a much denser mesh."], "caution": "Some of these results are doubtful; see the notes after them.", "structure": {"cell": {"a": 8.532}, "sites": [["Ca", "2a", 0, 0, 0], ["Ru", "8c", 0.25, 0.25, 0.25], ["As", "24g", 0, 0.1492, 0.351]], "relaxed_in": "r²SCAN", "starting_structure": "a calculated one from the Alexandria database"}, "values": {"electron_phonon_coupling_lambda": null, "superconducting_temperature_K": null}, "ground_state": {"method": "r²SCAN", "program": "dft", "energy_above_hull_meV_per_atom": 23, "magnetic_order": "none"}, "notes_on_the_results": {"notes": ["No value is given. Its Fermi surface has features that are too fine for the mesh. There were 2 runs, in which the phonons' mesh, the k-points and the Fermi surface's mesh stood for supercells of the following widths. At 15, 30 and 89 Å, the Fermi surface wasn't well resolved, and λ was 0.15. At 15, 30 and 118 Å, the same happened. No larger mesh was tried, by our limits on a calculation's memory and time.", "The run's numbers follow all the same. They may be far off.", "Coupling: λ = 0.15, with 0.19 states per eV per atom at r²SCAN's Fermi level. The density of states is averaged over much less than 0.1 eV, and a mean over that range differs from it. The phonons that couple have a logarithmic mean of 19.2 meV and a root mean square of 22.1 meV, so λ⟨ω²⟩ = 75 meV². That product goes inversely as the mass of the atoms that move, so it weighs light atoms most, and compares the strength of scattering only between crystals of like masses. The highest phonon is 35.0 meV.", "Phonons under 23.1 meV give half of λ. By wavevector, the 37% of the zone that couples most strongly gives half. The three lowest of the 51 branches give 11%. By the atoms that move, Ca gives 0.01, Ru gives 0.03 and As gives 0.11.", "Transition: the isotropic Eliashberg equations give none down to 0.1 K with an assumed repulsion of μ* = 0.13, or even 0.10.", "The coupling makes the electrons 1 + λ = 1.15 times as heavy, and with that their heat capacity over the temperature is γ = 8.83 mJ/(mol K²) per formula unit. The bands alone give a plasma energy of E = 1.5 eV and a Fermi speed of v = 0.30 × 10⁶ m/s, in the mean over directions. With no isotropic transition, no gap, penetration depth or coherence length is given.", "With an eighth of the points on the mesh for the Fermi surface, λ comes out within 1%. The density of states on the mesh for the Fermi surface is 30% below the converged one, so λ is probably about as much too low. The figure that is given for the states at the Fermi level is the converged one, and not the mesh's. These numbers are from the run at 15, 30 and 118 Å."], "on_the_method": {"known_error": "In our tests on 39 superconductors it gave 0.3 to 5.5 times the measured transition temperature, and typically 1.3 times, on 20 its λ was typically 1.5 times the value inferred from experiment, and a few metals that hardly superconduct, or don't, got transitions of up to 12 K. Those runs had passed the checks that this one failed."}}, "run_times": {"this_property": ["r²SCAN single point, 2 runs (17 atoms): 10 s (3×3×3 k-mesh) and 23 s (256 k-points) on 4 vCPUs (Intel Xeon).", "r²SCAN relaxation (17 atoms, 5×5×5 k-mesh, 2 steps): 10 s on 16 vCPUs (Intel Xeon).", "r²SCAN DFPT electron–phonon coupling with its ground state, Boltzmann resistivity and Eliashberg equations, 2 runs (17 atoms, 4×4×4 k-mesh, 2×2×2 q-mesh): 18 min (16×16×16 fine k- and q-mesh) and 20 min (12×12×12 fine k- and q-mesh) on 60 vCPUs (Intel Xeon).", "Together these used 38 vCPU-hours."]}}